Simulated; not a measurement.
{"formula": "La(CN2)F", "space_group": "Cmcm", "property": "relaxed structure and formation energy", "method": {"name": "r²SCAN", "program": "dft", "known_error": "On compounds other than oxides and halides in our tests, it missed measured formation enthalpies by 0.06 eV per atom and volumes by 1.6% on average. Its competing phases and elements may have used any of our builds. Put on one zero, their energies agreed within 0.13 meV per atom in nine of ten, but about one magnetic run in fifty ended in another state."}, "notes": ["A learned potential took the relaxation's first steps, and DFT finished it. No distortion of lower symmetry was looked for, except any that an order of spins or orbitals brings, so the crystal may be unstable against one.", "The hull is built from a list of measured and predicted phases of these elements, in the same method. Most of those were relaxed by a learned potential and then loosely by DFT, which in a few left the potential's cell as it was.", "The formation energy is relative to double hcp La, graphite, N₂ molecules and F₂ molecules.", "Our list of phases has no other structure of this formula, so none was compared.", "The gap in r²SCAN is typically 20 to 30% too narrow, by our tests."], "values": {"formation_energy_eV_per_atom": -1.897, "energy_above_hull_meV_per_atom": 0, "cohesive_energy_eV_per_atom": 6.3, "band_gap_eV": 3.12, "gap_is_direct": true, "least_direct_gap_eV": 3.12, "density_g_per_cm3": 4.95, "volume_Å3_per_atom": 13.28, "magnetic_order": "none", "dimensions_of_bonding": 3, "is_polar": false, "nearest_neighbours_Å": {"C–N": 1.22, "La–F": 2.58}, "neighbours": {"La": "3 F (2 at 2.58 and 1 at 2.66 Å) and 6 N (4 at 2.60 and 2 at 2.69 Å) [LaF₃N₆ tricapped trigonal prism]", "C": "2 N at 1.22 Å (180° apart)", "N": "1 C at 1.22 Å and 3 La (2 at 2.60 and 1 at 2.69 Å)", "F": "3 La (2 at 2.58 and 1 at 2.66 Å)"}, "shortest_distances_of_other_pairs_Å": {"La–La": 3.88}, "lowest_mixture_of_other_formulas": [{"formula": "La2(CN2)3", "space_group": "C2/m", "share_of_atoms": 0.733, "formation_energy_eV_per_atom": -0.923, "structure_is_by_analogy": true}, {"formula": "LaF3", "space_group": "P-3c1", "share_of_atoms": 0.267, "formation_energy_eV_per_atom": -4.508, "structure_is_from": "the Materials Project"}], "energy_above_that_mixture_meV_per_atom": -18}, "structure": {"cell": {"a": 3.877, "b": 8.736, "c": 7.84}, "sites": [["La", "4c", 0, 0.2774, 0.25], ["C", "4a", 0, 0, 0], ["N", "8f", 0, 0.1316, 0.5525], ["F", "4c", 0, 0.5822, 0.25]], "relaxed_in": "r²SCAN", "before_relaxation": {"source": "a calculated one from the Materials Project", "space_group": "Cmcm", "cell": {"a": 3.898, "b": 8.776, "c": 7.866}, "sites": [["La", "4c", 0, 0.2778, 0.25], ["C", "4a", 0, 0, 0], ["N", "8f", 0, 0.1321, 0.5526], ["F", "4c", 0, 0.5812, 0.25]]}}, "notes_on_the_results": {"notes": ["Through its 6 N and 3 F, La shares faces with 2 La, edges with 4 La, and corners with 4 La. That count leaves out C.", "The relaxed crystal is itself among the listed phases, one from the Materials Project, and the Materials Project or the COD lists a sample in its space group.", "No moments survive from a start with parallel spins.", "The band gap is direct, at the zone-boundary point k = (0, 1, 0). Here k is in the reciprocal axes of the conventional cell."]}, "run_times": {"relaxation_and_ground_state": ["r²SCAN single point, 2 runs (10 atoms): 8 s (80 k-points, spin-polarised) and 10 s (320 k-points) on 4 vCPUs (AMD EPYC).", "r²SCAN relaxation (10 atoms, 80 k-points, 7 steps): 14 s on 4 vCPUs (AMD EPYC).", "r²SCAN single point with band energies, 2 runs (10 atoms, 80 k-points): 7 s (bands at 4 k-points) and 11 s (bands at 99 k-points) on 4 vCPUs (AMD EPYC).", "Together these used 3.3 vCPU-minutes."]}}